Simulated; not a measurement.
{"formula": "TlCu(CO3)(OH)", "space_group": "P6_3/m", "property": "infrared spectrum", "method": {"name": "r²SCAN+rVV10, from the harmonic vibrations at Γ and the Born charges, with those charges from Berry phases, and with the electronic permittivity in HSE06", "program": "dft", "known_error": "In our tests of r²SCAN on 200 measured infrared and Raman lines of 41 crystals, half of the frequencies were within 1.6% and nine in ten within 7%, soft ones worst, but no intensity was compared with a measurement; none of those tests was on a magnet."}, "notes": ["In our tests HSE06's electronic permittivity was 5% below the measured one in MnO, and 7 to 25% below PBEsol+U's in four oxides.", "By symmetry, the optical modes are 13Ag + 8E1g + 13E2g, seen in Raman spectra alone; 10Au + 15E1u, seen in infrared spectra alone; and 8Bg + 16Bu + 11E2u, seen in neither.", "Only a few kinds of bond are examined in naming a mode's motion, so it may also stretch others.", "The lines are at their harmonic, transverse frequencies. Stability away from Γ wasn't calculated. Intensities are areas, averaged over directions and for a mole of the formula as it's written. A relative one has the largest as 100, and is null where symmetry forbids the line. Brackets give the direction of the field that is absorbed. Only the main shares of the kinetic energy are given.", "Harmonic stretches of bonds to H lie several per cent above the real ones.", "The values leave out spin–orbit coupling.", "The remaining notes are on the crystal's structure and ground state.", "r²SCAN binds monovalent Cu in oxides too weakly against divalent Cu and the metal, by about 0.1 eV for each Cu atom in our test against measurement. So it makes Cu₂O unstable against CuO and Cu, though the real one is stable.", "Without a U, the gap in r²SCAN+rVV10 of a compound with moments on an open d shell can be several times too narrow.", "r²SCAN+rVV10 can choose the wrong magnetic order, or give one to a crystal that really has none."], "caution": "Some of these results are doubtful; see the notes after them.", "values": {"infrared_active_lines": 25, "strongest_line_cm-1": 1359, "its_intensity_km_per_mol": 1857, "total_intensity_km_per_mol": 5166, "highest_polar_longitudinal_frequency_cm-1": 3765, "lines": [{"frequency_cm-1": 36, "symmetry": "E1g", "relative_intensity": null, "raman_active": true, "kinetic_energy": "Tl 98%"}, {"frequency_cm-1": 36, "symmetry": "E2u", "relative_intensity": null, "raman_active": false, "kinetic_energy": "Tl 85%"}, {"frequency_cm-1": 41, "symmetry": "Bu", "relative_intensity": null, "raman_active": false, "kinetic_energy": "Tl 77%"}, {"frequency_cm-1": 47, "symmetry": "Bg", "relative_intensity": null, "raman_active": false, "kinetic_energy": "Tl 98%"}, {"frequency_cm-1": 48, "symmetry": "E2g", "relative_intensity": null, "raman_active": true, "kinetic_energy": "Tl 88%"}, {"frequency_cm-1": 50, "symmetry": "Ag", "relative_intensity": null, "raman_active": true, "kinetic_energy": "Tl 99%"}, {"frequency_cm-1": 54, "symmetry": "Au (∥ c)", "relative_intensity": 2, "raman_active": false, "kinetic_energy": "Tl 40%, Cu 31%, O 25%"}, {"frequency_cm-1": 54, "symmetry": "E1u (⊥ c)", "relative_intensity": 0, "raman_active": false, "kinetic_energy": "Tl 78%"}, {"frequency_cm-1": 60, "symmetry": "E2g", "relative_intensity": null, "raman_active": true, "kinetic_energy": "Tl 97%"}, {"frequency_cm-1": 63, "symmetry": "Bu", "relative_intensity": null, "raman_active": false, "kinetic_energy": "Tl 94%"}, {"frequency_cm-1": 66, "symmetry": "E1u (⊥ c)", "relative_intensity": 1, "raman_active": false, "kinetic_energy": "Tl 39%, Cu 34%, O 23%"}, {"frequency_cm-1": 68, "symmetry": "Ag", "relative_intensity": null, "raman_active": true, "kinetic_energy": "Tl 94%"}, {"frequency_cm-1": 75, "symmetry": "E2u", "relative_intensity": null, "raman_active": false, "kinetic_energy": "Cu 62%, O 22%"}, {"frequency_cm-1": 86, "symmetry": "Au (∥ c)", "relative_intensity": 0, "raman_active": false, "kinetic_energy": "Cu 75%, O 25%"}, {"frequency_cm-1": 90, "symmetry": "E2u", "relative_intensity": null, "raman_active": false, "kinetic_energy": "Cu 64%, O 33%"}, {"frequency_cm-1": 96, "symmetry": "Bu", "relative_intensity": null, "raman_active": false, "kinetic_energy": "O 50%, Cu 29%"}, {"frequency_cm-1": 101, "symmetry": "Bu", "relative_intensity": null, "raman_active": false, "kinetic_energy": "Cu 61%, O 22%"}, {"frequency_cm-1": 113, "symmetry": "E2u", "relative_intensity": null, "raman_active": false, "kinetic_energy": "O 52%, Cu 41%"}, {"frequency_cm-1": 119, "symmetry": "Ag", "relative_intensity": null, "raman_active": true, "kinetic_energy": "O 82%", "motion": "shifts CO₃ groups"}, {"frequency_cm-1": 121, "symmetry": "Au (∥ c)", "relative_intensity": 2, "raman_active": false, "kinetic_energy": "Cu 50%, O 45%"}, {"frequency_cm-1": 122, "symmetry": "E1u (⊥ c)", "relative_intensity": 2, "raman_active": false, "kinetic_energy": "Cu 55%, O 24%, Tl 17%"}, {"frequency_cm-1": 125, "symmetry": "E2g", "relative_intensity": null, "raman_active": true, "kinetic_energy": "O 75%, C 15%", "motion": "shifts CO₃ groups"}, {"frequency_cm-1": 132, "symmetry": "E1g", "relative_intensity": null, "raman_active": true, "kinetic_energy": "O 96%", "motion": "turns CO₃ groups"}, {"frequency_cm-1": 133, "symmetry": "Bg", "relative_intensity": null, "raman_active": false, "kinetic_energy": "O 99%", "motion": "turns CO₃ groups"}, {"frequency_cm-1": 142, "symmetry": "Bu", "relative_intensity": null, "raman_active": false, "kinetic_energy": "O 75%, Cu 17%"}, {"frequency_cm-1": 146, "symmetry": "E1u (⊥ c)", "relative_intensity": 6, "raman_active": false, "kinetic_energy": "O 74%", "motion": "shifts CO₃ groups"}, {"frequency_cm-1": 153, "symmetry": "Ag", "relative_intensity": null, "raman_active": true, "kinetic_energy": "O 94%", "motion": "turns CO₃ groups"}, {"frequency_cm-1": 156, "symmetry": "E1g", "relative_intensity": null, "raman_active": true, "kinetic_energy": "O 86%", "motion": "shifts CO₃ groups"}, {"frequency_cm-1": 167, "symmetry": "Bg", "relative_intensity": null, "raman_active": false, "kinetic_energy": "O 83%, C 16%", "motion": "shifts CO₃ groups"}, {"frequency_cm-1": 173, "symmetry": "E2u", "relative_intensity": null, "raman_active": false, "kinetic_energy": "O 69%, Cu 28%", "motion": "turns CO₃ groups"}, {"frequency_cm-1": 173, "symmetry": "E2g", "relative_intensity": null, "raman_active": true, "kinetic_energy": "O 94%", "motion": "turns CO₃ groups"}, {"frequency_cm-1": 183, "symmetry": "Au (∥ c)", "relative_intensity": 2, "raman_active": false, "kinetic_energy": "O 67%, Cu 30%", "motion": "turns CO₃ groups"}, {"frequency_cm-1": 196, "symmetry": "Bu", "relative_intensity": null, "raman_active": false, "kinetic_energy": "O 70%, Cu 19%"}, {"frequency_cm-1": 211, "symmetry": "E1u (⊥ c)", "relative_intensity": 3, "raman_active": false, "kinetic_energy": "O 55%, Cu 42%"}, {"frequency_cm-1": 222, "symmetry": "Bu", "relative_intensity": null, "raman_active": false, "kinetic_energy": "Cu 74%, O 24%"}, {"frequency_cm-1": 223, "symmetry": "E1u (⊥ c)", "relative_intensity": 0, "raman_active": false, "kinetic_energy": "O 51%, Cu 45%"}, {"frequency_cm-1": 226, "symmetry": "E2u", "relative_intensity": null, "raman_active": false, "kinetic_energy": "O 52%, Cu 40%"}, {"frequency_cm-1": 231, "symmetry": "Au (∥ c)", "relative_intensity": 5, "raman_active": false, "kinetic_energy": "O 49%, Cu 44%"}, {"frequency_cm-1": 239, "symmetry": "Ag", "relative_intensity": null, "raman_active": true, "kinetic_energy": "O 82%", "motion": "shifts CO₃ groups"}, {"frequency_cm-1": 266, "symmetry": "E2g", "relative_intensity": null, "raman_active": true, "kinetic_energy": "O 82%", "motion": "shifts CO₃ groups"}, {"frequency_cm-1": 271, "symmetry": "E1g", "relative_intensity": null, "raman_active": true, "kinetic_energy": "O 97%", "motion": "turns CO₃ groups"}, {"frequency_cm-1": 284, "symmetry": "Bg", "relative_intensity": null, "raman_active": false, "kinetic_energy": "O 98%", "motion": "turns CO₃ groups"}, {"frequency_cm-1": 286, "symmetry": "Bu", "relative_intensity": null, "raman_active": false, "kinetic_energy": "O 72%, H 18%", "motion": "shifts OH groups"}, {"frequency_cm-1": 289, "symmetry": "Ag", "relative_intensity": null, "raman_active": true, "kinetic_energy": "O 79%"}, {"frequency_cm-1": 302, "symmetry": "E2g", "relative_intensity": null, "raman_active": true, "kinetic_energy": "O 84%", "motion": "shifts OH groups"}, {"frequency_cm-1": 315, "symmetry": "E1u (⊥ c)", "relative_intensity": 4, "raman_active": false, "kinetic_energy": "O 75%", "motion": "shifts OH groups"}, {"frequency_cm-1": 325, "symmetry": "E2u", "relative_intensity": null, "raman_active": false, "kinetic_energy": "O 75%, Cu 22%", "motion": "turns CO₃ groups"}, {"frequency_cm-1": 325, "symmetry": "Au (∥ c)", "relative_intensity": 0, "raman_active": false, "kinetic_energy": "O 76%, Cu 22%", "motion": "turns CO₃ groups"}, {"frequency_cm-1": 348, "symmetry": "E1u (⊥ c)", "relative_intensity": 11, "raman_active": false, "kinetic_energy": "O 46%, Cu 40%", "motion": "stretches Cu–O"}, {"frequency_cm-1": 351, "symmetry": "Bu", "relative_intensity": null, "raman_active": false, "kinetic_energy": "O 45%, Cu 42%", "motion": "stretches Cu–O"}, {"frequency_cm-1": 410, "symmetry": "Ag", "relative_intensity": null, "raman_active": true, "kinetic_energy": "O 97%", "motion": "shifts OH groups"}, {"frequency_cm-1": 413, "symmetry": "E2g", "relative_intensity": null, "raman_active": true, "kinetic_energy": "O 95%", "motion": "shifts OH groups"}, {"frequency_cm-1": 444, "symmetry": "E1g", "relative_intensity": null, "raman_active": true, "kinetic_energy": "O 84%, H 16%", "motion": "shifts OH groups"}, {"frequency_cm-1": 460, "symmetry": "Bg", "relative_intensity": null, "raman_active": false, "kinetic_energy": "O 90%", "motion": "shifts OH groups"}, {"frequency_cm-1": 506, "symmetry": "E1u (⊥ c)", "relative_intensity": 6, "raman_active": false, "kinetic_energy": "O 66%, Cu 33%", "motion": "shifts OH groups"}, {"frequency_cm-1": 508, "symmetry": "Bu", "relative_intensity": null, "raman_active": false, "kinetic_energy": "O 66%, Cu 33%", "motion": "shifts OH groups"}, {"frequency_cm-1": 518, "symmetry": "E2u", "relative_intensity": null, "raman_active": false, "kinetic_energy": "O 58%, Cu 27%", "motion": "shifts OH groups"}, {"frequency_cm-1": 527, "symmetry": "Au (∥ c)", "relative_intensity": 3, "raman_active": false, "kinetic_energy": "O 66%, Cu 25%", "motion": "shifts OH groups"}, {"frequency_cm-1": 692, "symmetry": "E1g", "relative_intensity": null, "raman_active": true, "kinetic_energy": "H 79%, O 21%", "motion": "turns OH groups"}, {"frequency_cm-1": 703, "symmetry": "E2g", "relative_intensity": null, "raman_active": true, "kinetic_energy": "O 92%", "motion": "bends CO₃ groups"}, {"frequency_cm-1": 703, "symmetry": "Ag", "relative_intensity": null, "raman_active": true, "kinetic_energy": "O 93%", "motion": "bends CO₃ groups"}, {"frequency_cm-1": 712, "symmetry": "E1u (⊥ c)", "relative_intensity": 0, "raman_active": false, "kinetic_energy": "O 94%", "motion": "bends CO₃ groups"}, {"frequency_cm-1": 713, "symmetry": "Bu", "relative_intensity": null, "raman_active": false, "kinetic_energy": "O 92%", "motion": "bends CO₃ groups"}, {"frequency_cm-1": 714, "symmetry": "E2u", "relative_intensity": null, "raman_active": false, "kinetic_energy": "H 70%, O 26%", "motion": "turns OH groups"}, {"frequency_cm-1": 724, "symmetry": "Bg", "relative_intensity": null, "raman_active": false, "kinetic_energy": "O 90%", "motion": "bends CO₃ groups"}, {"frequency_cm-1": 727, "symmetry": "E1g", "relative_intensity": null, "raman_active": true, "kinetic_energy": "O 86%", "motion": "bends CO₃ groups"}, {"frequency_cm-1": 735, "symmetry": "Au (∥ c)", "relative_intensity": 3, "raman_active": false, "kinetic_energy": "O 87%", "motion": "bends CO₃ groups"}, {"frequency_cm-1": 738, "symmetry": "E2u", "relative_intensity": null, "raman_active": false, "kinetic_energy": "O 82%", "motion": "bends CO₃ groups"}, {"frequency_cm-1": 752, "symmetry": "Ag", "relative_intensity": null, "raman_active": true, "kinetic_energy": "H 85%", "motion": "turns OH groups"}, {"frequency_cm-1": 753, "symmetry": "E2g", "relative_intensity": null, "raman_active": true, "kinetic_energy": "H 87%", "motion": "turns OH groups"}, {"frequency_cm-1": 767, "symmetry": "Bu", "relative_intensity": null, "raman_active": false, "kinetic_energy": "H 81%, O 17%", "motion": "turns OH groups"}, {"frequency_cm-1": 769, "symmetry": "E1u (⊥ c)", "relative_intensity": 8, "raman_active": false, "kinetic_energy": "H 85%", "motion": "turns OH groups"}, {"frequency_cm-1": 774, "symmetry": "Bg", "relative_intensity": null, "raman_active": false, "kinetic_energy": "H 88%", "motion": "turns OH groups"}, {"frequency_cm-1": 791, "symmetry": "Au (∥ c)", "relative_intensity": 21, "raman_active": false, "kinetic_energy": "H 84%", "motion": "turns OH groups"}, {"frequency_cm-1": 811, "symmetry": "E2g", "relative_intensity": null, "raman_active": true, "kinetic_energy": "C 80%, O 19%", "motion": "bends CO₃ groups"}, {"frequency_cm-1": 812, "symmetry": "E1u (⊥ c)", "relative_intensity": 3, "raman_active": false, "kinetic_energy": "C 79%, O 20%", "motion": "bends CO₃ groups"}, {"frequency_cm-1": 817, "symmetry": "Bu", "relative_intensity": null, "raman_active": false, "kinetic_energy": "C 79%, O 20%", "motion": "bends CO₃ groups"}, {"frequency_cm-1": 819, "symmetry": "Ag", "relative_intensity": null, "raman_active": true, "kinetic_energy": "C 78%, O 21%", "motion": "bends CO₃ groups"}, {"frequency_cm-1": 1082, "symmetry": "E2g", "relative_intensity": null, "raman_active": true, "kinetic_energy": "O 99%", "motion": "stretches C–O symmetrically"}, {"frequency_cm-1": 1084, "symmetry": "Ag", "relative_intensity": null, "raman_active": true, "kinetic_energy": "O 99%", "motion": "stretches C–O symmetrically"}, {"frequency_cm-1": 1085, "symmetry": "Bu", "relative_intensity": null, "raman_active": false, "kinetic_energy": "O 99%", "motion": "stretches C–O symmetrically"}, {"frequency_cm-1": 1088, "symmetry": "E1u (⊥ c)", "relative_intensity": 1, "raman_active": false, "kinetic_energy": "O 99%", "motion": "stretches C–O symmetrically"}, {"frequency_cm-1": 1339, "symmetry": "E2u", "relative_intensity": null, "raman_active": false, "kinetic_energy": "C 72%, O 28%", "motion": "stretches C–O antisymmetrically"}, {"frequency_cm-1": 1359, "symmetry": "Au (∥ c)", "relative_intensity": 100, "raman_active": false, "kinetic_energy": "C 71%, O 27%", "motion": "stretches C–O antisymmetrically"}, {"frequency_cm-1": 1367, "symmetry": "E1g", "relative_intensity": null, "raman_active": true, "kinetic_energy": "C 72%, O 28%", "motion": "stretches C–O antisymmetrically"}, {"frequency_cm-1": 1374, "symmetry": "Bg", "relative_intensity": null, "raman_active": false, "kinetic_energy": "C 71%, O 28%", "motion": "stretches C–O antisymmetrically"}, {"frequency_cm-1": 1439, "symmetry": "Ag", "relative_intensity": null, "raman_active": true, "kinetic_energy": "C 73%, O 27%", "motion": "stretches C–O antisymmetrically"}, {"frequency_cm-1": 1460, "symmetry": "E1u (⊥ c)", "relative_intensity": 88, "raman_active": false, "kinetic_energy": "C 73%, O 27%", "motion": "stretches C–O antisymmetrically"}, {"frequency_cm-1": 1462, "symmetry": "Bu", "relative_intensity": null, "raman_active": false, "kinetic_energy": "C 72%, O 28%", "motion": "stretches C–O antisymmetrically"}, {"frequency_cm-1": 1498, "symmetry": "E2g", "relative_intensity": null, "raman_active": true, "kinetic_energy": "C 71%, O 29%", "motion": "stretches C–O antisymmetrically"}, {"frequency_cm-1": 3763, "symmetry": "Bu", "relative_intensity": null, "raman_active": false, "kinetic_energy": "H 94%", "motion": "stretches O–H"}, {"frequency_cm-1": 3764, "symmetry": "Ag", "relative_intensity": null, "raman_active": true, "kinetic_energy": "H 94%", "motion": "stretches O–H"}, {"frequency_cm-1": 3764, "symmetry": "E1u (⊥ c)", "relative_intensity": 6, "raman_active": false, "kinetic_energy": "H 94%", "motion": "stretches O–H"}, {"frequency_cm-1": 3766, "symmetry": "E2g", "relative_intensity": null, "raman_active": true, "kinetic_energy": "H 94%", "motion": "stretches O–H"}]}, "structure": {"cell": {"a": 10.808, "c": 6.025}, "sites": [["Tl", "6h", 0.1319, 0.2789, 0.25], ["Cu", "6g", 0.5, 0, 0], ["H", "6h", 0.1972, 0.5989, 0.25], ["C", "6h", 0.4296, 0.1948, 0.25], ["O", "6h", 0.1125, 0.5057, 0.25], ["O", "6h", 0.3892, 0.2866, 0.25], ["O", "12i", 0.147, 0.6986, 0.5631]], "relaxed_in": "r²SCAN+rVV10", "starting_structure": "a calculated one from the Materials Project"}, "ground_state": {"method": "r²SCAN+rVV10", "program": "dft", "energy_above_hull_meV_per_atom": 14, "magnetic_order": "ferromagnetic", "kind_of_order_is_decided_in_this_method": false}, "notes_on_the_results": {"notes": ["The second strongest line, at 1460 cm⁻¹, is 88% as strong as the strongest, so a small error could make them change places.", "The Born charges, as means over directions and each element's atoms, are 1.82 for Tl, 1.97 for Cu, 0.33 for H, 2.42 for C and −1.64 for O. A line's dipole needn't follow from the mean Born charges, since their principal values run from 1.65 to 2.45 for Cu, from 0.12 to 3.91 for C and from −3.23 to −0.73 for O.", "The remaining notes are on the crystal's structure and ground state.", "The magnetic order is undecided, since the lowest states are too close to rank with confidence."]}, "run_times": {"this_property": ["r²SCAN+rVV10 finite-difference Γ-point phonons with their ground state (48 atoms, 45 k-points, spin-polarised): 46 min on 16 vCPUs (Intel Xeon).", "r²SCAN+rVV10 single point with Berry-phase polarisation, 30 runs (48 atoms, 45 k-points, spin-polarised): 42 s to 3.7 min each on 16 vCPUs, summing to 50 min.", "HSE06 single point (48 atoms, 12 k-points, spin-polarised): 2.7 min on 16 vCPUs (Intel Xeon).", "HSE06 DFPT permittivity and Born charges with their ground state (48 atoms, 12 k-points, further k-points of its own for the field's response, spin-polarised): 35 min on 32 vCPUs (Intel Xeon).", "Together these used 45 vCPU-hours."]}}